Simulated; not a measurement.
{"formula": "RbCaPuCl6", "space_group": "P-31c", "property": "Bader charges", "method": {"name": "r²SCAN+U (U = 1 eV on Pu), with Bader's analysis of the density", "program": "our DFT code", "known_error": "In our tests on over 100 crystals, our DFT code's and VASP's mean charges of an element differed by 0.01 e in the median, and by about 0.3 e at most, in perchlorates, where our DFT code's match a calculation with all the electrons."}, "notes": ["A Bader charge is not an oxidation state: in a salt it's usually smaller, and in an alloy it also counts how the atoms share the space.", "Our own script averages the atoms' charges, and gives any maximum of the density on a bond between two like atoms of a non-metal or metalloid to those atoms.", "The values leave out spin–orbit coupling.", "The remaining notes are on the crystal's structure and ground state.", "With spin–orbit coupling a gap in r²SCAN+U is usually too narrow, so it needn't be nearer the real one than the gap without.", "r²SCAN+U can choose the wrong magnetic order, or give one to a crystal that really has none."], "caution": "The crystal's structure or ground state is in some doubt; see the notes after the results.", "values": {"mean_charges_e": {"Rb": 0.9, "Ca": 1.6, "Pu": 2.07, "Cl": -0.76}, "mean_basin_volumes_Å3": {"Rb": 30.0, "Ca": 13.2, "Pu": 20.6, "Cl": 37.1}}, "structure": {"cell": {"a": 7.209, "c": 13.918}, "sites": [["Rb", "2b", 0, 0, 0], ["Ca", "2c", "1/3", "2/3", 0.25], ["Pu", "2d", "2/3", "1/3", 0.25], ["Cl", "12i", 0, 0.371, 0.6408]], "relaxed_in": "r²SCAN+U (U = 1 eV on Pu)", "starting_structure": "a calculated one from the Alexandria database"}, "ground_state": {"method": "r²SCAN+U", "program": "our DFT code", "energy_above_hull_meV_per_atom": 19, "magnetic_order": "ferromagnetic", "kind_of_order_is_decided_in_this_method": false}, "notes_on_the_results": {"notes": ["The basins leave out 8% of the cell, where the density is under 0.001 electrons per bohr³.", "The remaining notes are on the crystal's structure and ground state.", "The ground state's moments on plutonium are the spins alone, without the orbital moments that spin–orbit coupling brings. The real moments on plutonium, and their order, may be quite different, or they may vanish.", "The magnetic order is undecided, since the lowest states are too close to rank with confidence. The spins lie 7.2 Å or more apart and hardly couple, so they would be paramagnetic at all but the lowest temperatures.", "An order of the f orbitals strains the crystal by up to 0.3% and shifts atoms by up to 0.03 Å, which is averaged out in the structure that is given."]}, "run_times": {"this_property": ["Our DFT code, r²SCAN+U single point with Bader charges (18 atoms, 60 k-points, spin-polarised): 1.9 min on 16 vCPUs (Intel Xeon)."]}}